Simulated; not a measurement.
{"formula": "Sr4MgIn", "space_group": "P4/mmm", "property": "orbital make-up of the electronic states", "method": {"name": "r²SCAN, with Löwdin's projections of the states", "program": "our DFT code", "known_error": "In our tests on 61 crystals, our DFT code and VASP agreed within 0.05 eV on a centre and 1 point on a share nine times in ten, but another choice of orbitals often changes a share by 10 to 60% of itself, and typically moves a centre by 0.1 eV, or by 0.3 for an early metal's d and 0.7 for a metal's p."}, "notes": ["Our DFT code projects the states on free atoms' orbitals, made orthogonal by Löwdin's method, and our own script averages over energy, so counts and shares are approximate.", "A shell's centre is the mean energy of the middle 80% of its filled states, over all its element's atoms, and its marks are the means around their 10% and 90% points. Its count includes its share of the bonds, so a formally empty shell has one too.", "Energies are from the Fermi level, and states are counted down to −17 eV. A shell may have gaps between its marks, so its centre is a mean and needn't be a level. Weight in a distant band can pull a mark far out, and the centre too.", "Densities of states are of both spins, and are converged to about 5%, except beside narrow peaks and in dips. Those at the Fermi level are averaged over about 0.1 eV, so beside a steep edge they take in its tail.", "The rest of the states lies in shells that aren't named, such as most elements' outer s, or in no orbital, as between the atoms. Most metals' empty p shells aren't projected on, so their neighbours' counts and shares take in part of that weight.", "The empty d shell of Sr is projected on for the shares, and not for the counts.", "The d shell of Sr is wide enough to take in part of the neighbours' states, so its weight at the Fermi level can be too high.", "These states are calculated without spin–orbit coupling, which would split In 5p."], "caution": "The crystal's structure or ground state is in some doubt; see the notes after the results.", "structure": {"cell": {"a": 4.12, "c": 14.889}, "sites": [["Sr", "2g", 0, 0, 0.3683], ["Sr", "2h", 0.5, 0.5, 0.1431], ["Mg", "1a", 0, 0, 0], ["In", "1d", 0.5, 0.5, 0.5]], "relaxed_in": "r²SCAN", "starting_structure": "a calculated one from the Alexandria database"}, "values": {"filled_shells": {"In 5s": {"electrons_per_atom": 1.7, "centre_eV": -5.08, "lower_mark_eV": -6.1, "upper_mark_eV": -2.4}, "In 5p": {"electrons_per_atom": 3.1, "centre_eV": -1.1, "lower_mark_eV": -2.6, "upper_mark_eV": -0.3}}, "states_at_the_fermi_level_per_eV_per_atom": 0.58, "mean_states_per_eV_per_atom_in_ranges_from_the_fermi_level": {"−1.5 to 0 eV": 0.74, "−0.3 to 0 eV": 0.88, "0 to 0.3 eV": 0.66, "0 to 1.5 eV": 0.95}, "shares_at_the_fermi_level_percent": {"Sr 4d": 62, "In 5p": 15, "In 5s": 1, "the rest": 22}, "states_at_the_fermi_level_per_eV_per_atom_of_its_element": {"Sr 4d": 0.54, "In 5s": 0.04, "In 5p": 0.54}}, "ground_state": {"method": "r²SCAN", "program": "our DFT code", "energy_above_hull_meV_per_atom": 49, "magnetic_order": "ferromagnetic", "kind_of_order_is_decided_in_this_method": false}, "notes_on_the_results": {"notes": ["Within 1.5 eV of the Fermi level the density of states, per eV and atom and averaged over about 0.1 eV, is highest (1.35) at +1.05 eV. Within 1.5 eV of the Fermi level it is lowest (0.46) at −1.20 eV.", "The remaining notes are on the crystal's structure and ground state.", "The magnetic order is undecided, since no order with opposed spins was tried. DFT often gives a metal weak moments that the real one lacks, so this one's may not be real."]}, "run_times": {"this_property": ["Our DFT code, r²SCAN single point with density of states, 6 runs (6 atoms, 1,280-point k-mesh for the density of states, spin-polarised): from 30 s (243 k-points) to 78 s (676 k-points) on 16 vCPUs (AMD EPYC), summing to 5.5 min.", "Of these, the runs added for the analysis of the shells (methods run: r²SCAN) used 48 vCPU-minutes.", "Of these, the runs added for the analysis of the Fermi level (methods run: r²SCAN) used 41 vCPU-minutes.", "A calculation may also rest on runs that weren't added for it."]}}